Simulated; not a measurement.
{"formula": "Ag4Zn15Al", "space_group": "P4/mmm", "property": "plasma frequency and Fermi velocity", "method": {"name": "r²SCAN", "program": "The DFT code and BoltzTraP2 26.3.1", "known_error": "In our tests on 28 metals, its plasma frequencies missed the measured ones by 13% in the median and were mostly too high, most of all in the magnets Fe and FeSn, at 1.7 and 2.6 times the measured."}, "notes": ["The sums over the Fermi surface are at 300 K, without spin–orbit coupling. The plasma frequency is Drude's, unscreened. All electrons are taken to have one mean free path λ, which isn't calculated. Correlations that make electrons heavier are left out."], "caution": "Some of these results are doubtful; see the notes after them.", "structure": {"cell": {"a": 3.878, "c": 19.729}, "sites": [["Ag", "2g", 0, 0, 0.1999], ["Ag", "2g", 0, 0, 0.4009], ["Zn", "1c", 0.5, 0.5, 0], ["Zn", "2e", 0, 0.5, 0.5], ["Zn", "2h", 0.5, 0.5, 0.2012], ["Zn", "2h", 0.5, 0.5, 0.3998], ["Zn", "4i", 0, 0.5, 0.0981], ["Zn", "4i", 0, 0.5, 0.3005], ["Al", "1a", 0, 0, 0]], "relaxed_in": "r²SCAN", "starting_structure": "a calculated one from the Alexandria database"}, "values": {"plasma_frequency_eV": 7.89, "rms_fermi_velocity_1e5_m_per_s": 10.9, "resistivity_times_mean_free_path_1e-16_ohm_m2": 9.57, "lowest_plasma_frequency_eV": 6.91, "highest_plasma_frequency_eV": 8.34, "resistivity_times_mean_free_path_along_best_axis_1e-16_ohm_m2": 8.61, "resistivity_times_mean_free_path_along_worst_axis_1e-16_ohm_m2": 12.3}, "ground_state": {"method": "r²SCAN", "program": "dft", "energy_above_hull_meV_per_atom": 50, "magnetic_order": "none"}, "notes_on_the_results": {"notes": ["The plasma frequency is 8.34 eV in the ab plane and 6.91 along c, with a root mean square of 7.89. On their own k-mesh, these sums have 0.30 states per eV and atom at the Fermi level.", "The resistivity times λ is 8.61 × 10⁻¹⁶ Ω m² in the ab plane and 12.3 along c, with a harmonic mean of 9.57.", "A check of the slopes at some points suggests that the interpolation makes the plasma frequency about 3% too low."]}, "run_times": {"this_property": ["r²SCAN single point with band energies, 25 runs (20 atoms, 144 k-points): from 11 s (bands at 44 k-points) to 2.4 min (bands at 925 k-points) on 16 vCPUs, summing to 28 min.", "BoltzTraP2, band interpolation and Boltzmann transport, 6 runs (20 atoms, 15 bands): from 27 s (44 irreducible k-points) to 1.8 min (3,125 irreducible k-points) on 4 vCPUs (Intel Xeon), summing to 4.8 min.", "BoltzTraP2, band interpolation and Boltzmann transport (20 atoms, 15 bands, 8,330 irreducible k-points): 5.9 min on 32 vCPUs (Intel Xeon).", "Together these used 11 vCPU-hours."]}}